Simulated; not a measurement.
{"formula": "V3GaN", "space_group": "Cmcm", "property": "phonon spectrum", "method": {"name": "harmonic phonons by finite displacements in r²SCAN", "program": "The DFT code for the forces and phonopy 4.13 for the interpolation, with our own scripts for the force constants and sums", "known_error": "In our tests on crystals that r²SCAN makes magnetic metals, the highest optical frequency at Γ, without any longitudinal shift, was typically 4% from the measured one and at worst 19% (12 crystals), but it gave a stable ferromagnet (hcp Co) a large imaginary mode in two programs."}, "notes": ["The force constants are from frozen waves at 14 distinct wavevectors, on a superlattice that is at least 11 Å across.", "The electrons are smeared by 0.15 eV, which weakens any anomaly that comes from the Fermi surface.", "The sums over the modes are given whether or not the crystal survives to each temperature, and leave out anharmonicity, thermal expansion, the electrons' part and the spins' part.", "The k-points can move a metal's low modes far: in our tests a denser mesh raised one by half in one metal, and made a large imaginary one real in another.", "The spectrum is that of this magnetic state, and weak moments that the real metal lacks could hide an instability.", "An instability that the Fermi surface causes between the calculated wavevectors could be missed, as could a weak one to a uniform strain.", "The Debye temperature is that of a Debye spectrum with the same mean frequency, and can lie far from the usual one, which rests on the sound waves.", "The dispersion's lines are in the reciprocal axes of the conventional cell, and run from Γ up to the wave that doubles the primitive cell. A point with * is interpolated, which is least sure for the lowest branches, and can make a real mode imaginary.", "Wavevectors q are in the reciprocal axes of the conventional cell. After ≡ comes the shortest equivalent one."], "caution": "Some of these results are doubtful; see the notes after them.", "values": {"has_imaginary_modes": false, "highest_frequency_cm-1": 643, "optical_frequencies_at_gamma_cm-1": [139, 143, 144, 158, 172, 180, 204, 206, 207, 212, 219, 222, 229, 241, 246, 255, 265, 267, 295, 314, 346, 591, 599, 604, 606, 615, 641], "frequencies_at_zone_boundary_cm-1": {"q = (1/2, 1/2, 0)": [58, 98, 148, 164, 167, 192, 201, 208, 219, 220, 232, 235, 237, 257, 264, 272, 273, 275, 291, 292, 295, 302, 348, 371, 584, 585, 606, 614, 617, 642], "q = (0, 0, 1/2)": [69, 69, 87, 87, 128, 128, 191, 191, 195, 195, 201, 201, 206, 206, 227, 227, 247, 247, 265, 265, 283, 283, 327, 327, 600, 600, 601, 601, 627, 627], "q = (1/2, 1/2, 1/2)": [82, 82, 154, 154, 182, 182, 211, 211, 215, 215, 247, 247, 252, 252, 257, 257, 276, 276, 293, 293, 299, 299, 354, 354, 584, 584, 613, 613, 627, 627], "q = (1, 0, 1/2) ≡ (0, 1, 1/2)": [83, 83, 138, 138, 140, 140, 163, 163, 177, 177, 210, 210, 235, 235, 237, 237, 257, 257, 264, 264, 296, 296, 333, 333, 589, 589, 593, 593, 627, 627], "q = (1, 0, 0) ≡ (0, 1, 0)": [85, 97, 114, 128, 136, 142, 147, 163, 166, 180, 211, 221, 224, 237, 240, 241, 245, 260, 264, 281, 294, 294, 325, 350, 581, 589, 596, 598, 607, 641]}, "dispersion_cm-1": {"(ζ, 0, 0)": {"ζ = 0": [0, 0, 0, 139, 143, 144, 158, 172, 180, 204, 206, 207, 212, 219, 222, 229, 241, 246, 255, 265, 267, 295, 314, 346, 591, 599, 604, 606, 615, 641], "ζ = 1/2": [57, 102, 151, 161, 174, 186, 202, 203, 217, 220, 237, 239, 241, 254, 265, 272, 274, 275, 283, 287, 295, 311, 346, 372, 586, 587, 606, 614, 614, 642], "ζ = 1": [85, 97, 114, 128, 136, 142, 147, 163, 166, 180, 211, 221, 224, 237, 240, 241, 245, 260, 264, 281, 294, 294, 325, 350, 581, 589, 596, 598, 607, 641]}, "(0, ζ, 0)": {"ζ = 0": [0, 0, 0, 139, 143, 144, 158, 172, 180, 204, 206, 207, 212, 219, 222, 229, 241, 246, 255, 265, 267, 295, 314, 346, 591, 599, 604, 606, 615, 641], "ζ = 1/2": [49, 76, 87, 108, 135, 148, 154, 178, 179, 185, 215, 219, 221, 230, 230, 232, 242, 248, 257, 273, 285, 295, 318, 349, 587, 595, 599, 601, 609, 640], "ζ = 1": [85, 97, 114, 128, 136, 142, 147, 163, 166, 180, 211, 221, 224, 237, 240, 241, 245, 260, 264, 281, 294, 294, 325, 350, 581, 589, 596, 598, 607, 641]}, "(0, 0, ζ)": {"ζ = 0": [0, 0, 0, 139, 143, 144, 158, 172, 180, 204, 206, 207, 212, 219, 222, 229, 241, 246, 255, 265, 267, 295, 314, 346, 591, 599, 604, 606, 615, 641], "ζ = 1/4*": [34, 44, 75, 105, 125, 156, 175, 179, 186, 194, 203, 206, 210, 219, 223, 229, 243, 247, 254, 268, 275, 291, 319, 339, 596, 599, 602, 604, 617, 637], "ζ = 1/2": [69, 69, 87, 87, 128, 128, 191, 191, 195, 195, 201, 201, 206, 206, 227, 227, 247, 247, 265, 265, 283, 283, 327, 327, 600, 600, 601, 601, 627, 627]}}, "density_of_states": {"bin_width_cm-1": 40, "percent_of_modes": [0, 2, 6, 9, 9, 18, 19, 12, 5, 1, 0, 0, 0, 0, 9, 10, 1]}, "mean_frequency_cm-1": 298, "mean_frequency_by_element_cm-1": {"V": 243, "Ga": 198, "N": 562}, "debye_temperature_of_the_mean_frequency_K": 572, "widest_gap_cm-1": 205, "branch_groups": [{"branches": 24, "range_cm-1": [0, 372], "kinetic_energy_percent": {"V": 72, "Ga": 25}}, {"branches": 6, "range_cm-1": [577, 643], "kinetic_energy_percent": {"N": 89, "V": 11}}], "zero_point_energy_meV_per_atom": 55.4, "vibrational_free_energy_meV_per_atom": {"50 K": 55, "100 K": 54, "200 K": 44, "298 K": 25, "600 K": -71, "1000 K": -255}, "vibrational_entropy_J_per_K_mol_atoms": {"50 K": 1.1, "100 K": 5.1, "200 K": 14.5, "298 K": 22.1, "600 K": 37.7, "1000 K": 50.1}, "isochoric_heat_capacity_J_per_K_mol_atoms": {"50 K": 2.8, "100 K": 9.5, "200 K": 17.3, "298 K": 20.6, "600 K": 23.6, "1000 K": 24.5}, "isochoric_specific_heat_at_298_K_J_per_g_K": 0.435, "mean_on_site_force_constant_N_per_m": {"V": 207, "Ga": 182, "N": 274}, "rms_displacement_along_one_axis_at_298_K_Å": {"V": 0.068, "Ga": 0.071, "N": 0.066}, "rms_displacement_along_one_axis_at_0_K_Å": {"V": 0.04, "Ga": 0.038, "N": 0.05}, "rms_displacement_by_axis_at_298_K_Å": {"V": {"a": 0.059, "b": 0.078, "c": 0.067}, "Ga": {"a": 0.082, "b": 0.064, "c": 0.065}, "N": {"a": 0.063, "b": 0.068, "c": 0.066}}}, "structure": {"cell": {"a": 2.972, "b": 10.167, "c": 7.836}, "sites": [["V", "4c", 0, 0.0326, 0.25], ["V", "8f", 0, 0.3737, 0.0464], ["Ga", "4c", 0, 0.741, 0.25], ["N", "4a", 0, 0, 0]], "relaxed_in": "r²SCAN", "starting_structure": "a calculated one from the Materials Project"}, "ground_state": {"method": "r²SCAN", "program": "dft", "energy_above_hull_meV_per_atom": 4, "magnetic_order": "antiferromagnetic", "kind_of_order_is_decided_in_this_method": false}, "notes_on_the_results": {"notes": ["Those differ slightly, which adds to the error of any difference between the runs, and can by itself fail a check.", "The zone's boundary is listed only where a wave doubles the cell. The softest mode there has 62% of its kinetic energy on V and 36% on Ga. V moves furthest.", "The forces are those of its calculated antiferromagnetic order at 0 K.", "The remaining notes are on the crystal's structure and ground state.", "The magnetic order is undecided, since the lowest states are too close to rank with confidence. DFT often gives a metal weak moments that the real one lacks, so this one's may not be real."]}, "run_times": {"this_property": ["r²SCAN single point, 48 runs (spin-polarised): from 84 s (10 atoms, 1,024 k-points) to 8.8 min (20 atoms, 512 k-points) on 16 vCPUs, summing to 2.8 h.", "r²SCAN single point, 53 runs (40 atoms, 256 k-points, spin-polarised): 40 min to 2.3 h each on 16 vCPUs, summing to 55 h.", "phonopy, phonon spectrum and thermal properties from given force constants (10 atoms): 2 s on 4 vCPUs (AMD EPYC).", "phonopy, phonon density of states from given force constants (10 atoms): 2 s on 4 vCPUs (AMD EPYC).", "phonopy, phonon dispersion from given force constants (10 atoms): 2 s on 4 vCPUs (AMD EPYC).", "Together these used 928 vCPU-hours."]}}